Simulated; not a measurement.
{"formula": "Rh5Zn3", "space_group": "Cmmm", "property": "optical response and colour of a metal", "method": {"name": "r²SCAN", "program": "dft", "known_error": "In our tests on 21 metals, its reflectance near 633 nm missed the measured one by 4 percentage points in the median, but by 19 to 28 in copper, TiN and AuAl₂, and in an earlier test by 38 in VN."}, "notes": ["The spectrum is that of independent particles, without local fields or spin–orbit coupling. The free electrons' damping isn't calculated, but taken as 0.1 eV. The transitions between bands are smeared by 0.1 eV, and their lifetimes, which would smooth peaks and dips, are left out.", "A reflectance is a flat surface's at normal incidence, and the colour is that of its mirror reflection in daylight. They and ε are means over polarisations. The film is free-standing and has that mean ε, and the sunlight is AM1.5G. The sphere is far smaller than the wavelength, and a value for a range is a mean over photon energy.", "The lowest plasmon is taken as the first energy at which ε₁ rises through zero with an ε₂ under 2, or under 5 if that zero is sharp. The strongest peak of energy loss can lie far higher. Over 8 eV ε₁ often grazes zero, so the plasmon can be many eV wide, and another zero could have counted. Its energy hasn't been tested against measurement."], "structure": {"cell": {"a": 6.097, "b": 8.433, "c": 4.215}, "sites": [["Rh", "2a", 0, 0, 0], ["Rh", "4e", 0.25, 0.25, 0], ["Rh", "4h", 0.2623, 0, 0.5], ["Zn", "2b", 0.5, 0, 0], ["Zn", "4j", 0, 0.24, 0.5]], "relaxed_in": "r²SCAN", "starting_structure": "a calculated one from the Alexandria database"}, "values": {"unscreened_plasma_energy_of_free_electrons_eV": 3.59, "least_unscreened_plasma_energy_over_polarisations_eV": 3.36, "polarisation_of_plasmon_and_onset": "along b", "lowest_plasmon_eV": 19.13, "interband_onset_eV": null, "reflectance_percent": {"450 nm": 60, "550 nm": 68, "633 nm": 70, "650 nm": 70}, "permittivity_at_633_nm": {"ε1": -15, "ε2": 27}, "interband_ε2": {"0.5 eV": 129, "0.75 eV": 81, "1 eV": 56, "1.25 eV": 50, "1.5 eV": 42, "2 eV": 26, "3 eV": 13, "5 eV": 6.1}, "plasmonic_quality_−ε1/ε2_at_633_nm": 0.55, "colour_CIELAB": {"L*": 86, "a*": 0, "b*": 6, "C*": 6}, "sunlight_absorbed_by_an_opaque_piece_percent": 31, "daylight_through_a_10_nm_film_percent": 20, "width_of_hyperbolic_range_eV": 0.0, "absorption_of_a_small_sphere_in_water_um2_per_um3": {"400 to 700 nm": 14, "700 to 1350 nm": 3.0}, "mean_interband_ε2_from_800_to_2500_nm": 67}, "ground_state": {"method": "r²SCAN", "program": "dft", "energy_above_hull_meV_per_atom": 92, "magnetic_order": "none"}, "notes_on_the_results": {"notes": ["The free electrons' plasma energy is 3.59 eV (3.4 along a, 3.9 along b and 3.4 along c). The plasmon is given for light polarised along b, where the crystal conducts best. That polarisation's ε₁ first rises through zero at 7.58 eV, but with an ε₂ of 3.4 that is too damped to count as a plasmon. With such a loss a zero counts only if its width is under a fifth of its energy, and this one's width is 3.25 eV. The lowest zero that is sharp, or has little loss, is the plasmon at 19.13 eV.", "For light polarised along b, the ε₂ of the transitions between bands is already over 1 at 0.3 eV, the lowest energy that is looked at, so no onset is given. A clear window, in which it stays under 1 just above the plasmon, is looked for only where the plasmon lies under 5 eV.", "At 633 nm, depending on the polarisation, it reflects 73% along a, 68% along b and 68% along c, a contrast of 5 points.", "The absorption of a small sphere of it in water has no strong, clear peak between 0.5 and 5 eV, but rises to 81 μm² per μm³ by 5 eV. The sphere's plasmon needs ε₁ near −3.5 and a small ε₂.", "From 7.35 eV to 7.57 eV, ε₁ is negative for one polarisation and positive for another, and that is the widest of several such stretches. But to count as hyperbolic it has to be larger in size than ε₂ in both, and no such range is 0.05 eV wide. Within that stretch it comes nearest at 7.47 eV, where ε is 0.17 + 3.4i along a, −0.19 + 3.5i along b and 0.09 + 3.7i along c."]}, "run_times": {"this_property": ["r²SCAN single point with independent-particle optics (8 atoms, 490 k-points, 245-point k-mesh for the optics, 122 bands, k·p interpolation between the k-points): 80 s on 4 vCPUs (Intel Xeon)."]}}